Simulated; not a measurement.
{"formula": "La2YRhO6", "space_group": "P2_1/c", "property": "point defect", "of": {"defect": "Rh on Y's site"}, "method": {"name": "HSE06 supercell at one k-point, with the atoms held where r²SCAN left them after a search in PBEsol, and corrected for its size", "program": "VASP 6.6.1, with our DFT code for the band gap and the permittivities, and pydefect 0.10.1 for the correction"}, "notes": ["Charges from +2 to −4 were calculated, in a supercell of 80 atoms whose images lie 11.4 Å apart. There, at one mean-value k-point, away from Γ, VASP relaxed 26 defect structures with PBEsol, and then, with r²SCAN, the best at each charge that the defect held. A relaxation stops, often at its first step in the second functional, once it is predicted to gain under 4 meV more in the first or 8 meV in the second, and that gain is counted. One that runs out of steps may have up to 50 meV left. The size correction (after Kumagai and Oba) uses a static permittivity of 21 to 23 by axis.", "An electron that might trap itself beside it wasn't sought.", "The remaining notes are on the crystal's structure and ground state.", "In our tests on compounds of Rh, Ir, Pd, Pt or Au with oxygen or a halogen, the gap in r²SCAN was typically 30 to 50% narrower than HSE06's, which may itself be too wide."], "caution": "Some of these results are doubtful; see the notes after them.", "values": {"stable_charges": null, "transition_levels": null}, "structure": {"cell": {"a": 5.712, "b": 5.904, "c": 9.88, "beta": 124.25}, "sites": [["La", "4e", 0.2673, 0.0536, 0.7509], ["Y", "2a", 0, 0, 0], ["Rh", "2d", 0.5, 0, 0.5], ["O", "4e", 0.1536, 0.0382, 0.2612], ["O", "4e", 0.2649, 0.6949, 0.0554], ["O", "4e", 0.3678, 0.2098, 0.0563]], "relaxed_in": "r²SCAN", "starting_structure": "a calculated one from the Alexandria database"}, "ground_state": {"method": "r²SCAN", "program": "our DFT code", "energy_above_hull_meV_per_atom": 32, "magnetic_order": "none"}, "notes_on_the_results": {"notes": ["VASP then ran HSE06 on six of the defect's structures and on the perfect cell, with the atoms held. Those are the states that were stable in r²SCAN or might become so, with any other spin that lay lowest in PBEsol but that neither of the two could hold, and the hybrid hasn't tested any other charge. The valence-band top is the perfect cell's highest level, moved by r²SCAN's step from its k-point to the true top, and the gap of 3.6 eV is HSE06's by our DFT code.", "Its levels in HSE06 aren't settled, since the study in r²SCAN, with self-interaction taken out, traps a hole on it, and the hybrid binds it less than that study does, and by under 0.6 eV if at all, on a structure from that study.", "Counting from the valence-band top, the study from r²SCAN's energies, in the same gap, has (+1/0) at 0.36 eV; (0/−1) at 2.10 eV; (−1/−2) at 2.26 eV; (−2/−3) at 3.13 eV; (−3/−4) at 3.25 eV. That study's energy at a charge of +1 isn't plain r²SCAN's, whose self-interaction tends to spread a carrier. The trapped hole's energy is taken from its orbital, as calculated in the same structure without that carrier. Not all of that study's levels are settled.", "These further numbers aren't settled. By HSE06's own states, at +1, 0, −1, −2, −3 and −4, (+1/0) lies 0.25 eV above the valence-band top, (0/−1) lies 1.65 eV below the conduction-band bottom, (−1/−2) lies 1.28 eV below the conduction-band bottom, (−2/−3) lies 0.63 eV below the conduction-band bottom and (−3/−4) lies 0.41 eV below the conduction-band bottom."], "on_the_method": {"known_error": "This sort of defect wasn't checked systematically, but donors' levels deeper than 0.1 eV were 0.3 eV from measured ones on average, and anion vacancies' 0.5 eV."}}, "run_times": {"this_property": ["Our DFT code, r²SCAN single point (20 atoms, 36 k-points): 19 s on 4 vCPUs (Intel Xeon).", "Our DFT code, HSE06 single point with band energies (20 atoms, 36 k-points, bands at 6 k-points): 3.5 min on 16 vCPUs (Intel Xeon).", "Our DFT code, r²SCAN single point with band energies (20 atoms, 80 k-points, bands at 4 k-points): 24 s on 4 vCPUs (Intel Xeon).", "Our DFT code, r²SCAN DFPT Γ-point phonons, permittivity and Born charges with their ground state (20 atoms, 60 k-points, further k-points of its own for the field's response): 96 s on 16 vCPUs (Intel Xeon).", "pydefect, finite-size charge corrections, 39 runs: 1 to 3 s each on 4 vCPUs, summing to 82 s.", "Its runs, timed or not, include those on the perfect crystal, and the semilocal search for the defect's structures."]}}